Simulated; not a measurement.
{"formula": "TlCrO4F", "space_group": "C2/m", "property": "spin–orbit splittings at the band edges", "method": {"name": "r²SCAN with spin–orbit coupling", "program": "dft", "known_error": "In our tests on 11 semiconductors with no atom heavier than tellurium, r²SCAN's split-off energies were typically 5% under the measured ones (in Carrier and Wei, arXiv:cond-mat/0403409), while its gaps are usually too narrow, and its spin splittings have had only one test against measurement (Sakano et al., arXiv:1205.3005)."}, "notes": ["The bands, and so the gap, were made self-consistent with spin–orbit coupling, with no atom moved.", "The crystal has an inversion, which with time reversal keeps every level twofold, so no band's spins are split.", "Coordinates of k are in the reciprocal axes of the conventional cell.", "The remaining notes are on the crystal's structure and ground state.", "The gap in r²SCAN is typically 20 to 30% too narrow, by our tests."], "structure": {"cell": {"a": 8.56, "b": 7.032, "c": 8.793, "beta": 119.84}, "sites": [["Tl", "4i", 0.1705, 0, 0.2175], ["Cr", "4i", 0.3412, 0, 0.6788], ["O", "4i", 0.178, 0, 0.472], ["O", "4i", 0.4677, 0, 0.3188], ["O", "8j", 0.1759, 0.3121, 0.2202], ["F", "4i", 0.1248, 0, 0.9492]], "relaxed_in": "r²SCAN", "starting_structure": "a calculated one from the Alexandria database"}, "values": {"r²SCAN_gap_without_the_coupling_eV": 2.23, "r²SCAN_gap_with_the_coupling_eV": 2.23, "valence_top_at": "near k = (0, 0.42, 0)", "conduction_bottom_at": "near k = (0.33, 0, 0.25)", "valence_spin_splitting_meV": 0, "valence_spin_splitting_coefficient_α_eV_Å": 0, "conduction_spin_splitting_meV": 0, "conduction_spin_splitting_coefficient_α_eV_Å": 0}, "ground_state": {"method": "r²SCAN", "program": "dft", "energy_above_hull_meV_per_atom": 39, "magnetic_order": "none"}, "notes_on_the_results": {"notes": ["Without the coupling, neither edge is a threefold level that lies clear of the other bands, so no split-off energy is given."]}, "run_times": {"this_property": ["r²SCAN+SOC single point with band energies (14 atoms, 48 k-points, with a search for the band edges over many further k-points): 21 s on 16 vCPUs (Intel Xeon)."]}}